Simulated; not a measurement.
{"formula": "BaMn2O(PO4)2", "space_group": "C2", "property": "phonon spectrum", "method": {"name": "harmonic phonons by finite displacements in r²SCAN+U", "program": "The DFT code for the forces and phonopy 4.13 for the dynamical matrices, with our own scripts for the force constants, their interpolation and the sums", "known_error": "In our tests of r²SCAN on magnetic insulators, mostly with a U, the highest optical frequency at Γ, without any longitudinal shift, was typically 1% from the measured one and at worst 35% (17 crystals), and the entropy, which lacks the spins' part, up to 22% too low (4). Those tests had phonopy's usual interpolation, and not this one, which hasn't been tested against measurement. It's least sure for the softest sound waves, which it can make too stiff or too soft, and so for the displacements, above all in layers, chains or molecules."}, "notes": ["The force constants are from frozen waves at 6 distinct wavevectors, on a superlattice that is at least 9 Å across.", "The LO–TO splitting is from Born charges and ε∞ found by perturbation theory with PBEsol+U, on the crystal as relaxed in PBEsol+U, with a U of 3.9 eV on Mn, so the longitudinal modes and the highest frequency are less sure than the rest.", "The optical frequencies at Γ are without the shift of the longitudinal modes.", "On a superlattice under 10 Å across the displacements may be off by 5% or more, since it has few of the long waves on which they rest.", "The sums over the modes are given whether or not the crystal survives to each temperature, and leave out anharmonicity, thermal expansion and the spins' part.", "An instability between the calculated wavevectors could be missed, as could a weak one to a uniform strain.", "The Debye temperature is that of a Debye spectrum with the same mean frequency, and can lie far from the usual one, which rests on the sound waves.", "Wavevectors q are in the reciprocal axes of the conventional cell.", "The remaining notes are on the crystal's structure and ground state.", "In our tests on oxides, the gap in r²SCAN with a U missed measured ones by 0.5 eV on average, and was about as often too wide as too narrow.", "r²SCAN+U can choose the wrong magnetic order, or give one to a crystal that really has none."], "caution": "The crystal's structure or ground state is in some doubt; see the notes after the results.", "values": {"has_imaginary_modes": false, "highest_frequency_cm-1": 1155, "optical_frequencies_at_gamma_cm-1": [79, 91, 94, 98, 118, 140, 157, 176, 186, 204, 232, 247, 258, 274, 298, 305, 339, 341, 369, 408, 409, 486, 497, 536, 543, 560, 595, 600, 623, 636, 674, 928, 939, 956, 961, 998, 998, 1102, 1133], "highest_longitudinal_frequency_at_gamma_cm-1": 1155, "frequencies_at_zone_boundary_cm-1": {"q = (0, 0, 1/2)": [40, 47, 54, 65, 83, 87, 110, 128, 141, 162, 176, 185, 202, 236, 247, 256, 279, 302, 306, 339, 346, 388, 409, 410, 486, 497, 537, 543, 560, 600, 619, 622, 635, 684, 939, 939, 960, 975, 997, 1003, 1133, 1136], "q = (1/2, 1/2, 0)": [45, 77, 80, 90, 96, 113, 152, 165, 172, 177, 193, 201, 219, 221, 232, 260, 267, 289, 300, 313, 337, 358, 413, 416, 492, 502, 527, 561, 572, 594, 611, 620, 626, 671, 931, 934, 949, 969, 1012, 1046, 1117, 1140], "q = (1/2, 1/2, 1/2)": [46, 73, 82, 85, 96, 111, 155, 166, 172, 176, 193, 203, 215, 219, 230, 266, 267, 292, 300, 313, 337, 356, 413, 417, 488, 505, 530, 558, 572, 600, 606, 616, 630, 670, 930, 934, 949, 972, 1011, 1041, 1117, 1143], "q = (1, 0, 1/2)": [55, 82, 88, 96, 103, 120, 136, 173, 176, 187, 196, 201, 225, 225, 246, 247, 256, 285, 297, 322, 344, 358, 408, 416, 492, 499, 539, 550, 567, 599, 607, 612, 648, 666, 924, 933, 949, 988, 1021, 1038, 1112, 1122], "q = (1, 0, 0)": [60, 76, 85, 90, 109, 130, 135, 172, 177, 185, 196, 198, 223, 226, 246, 246, 253, 289, 293, 322, 345, 363, 410, 410, 491, 500, 542, 549, 567, 588, 612, 616, 650, 667, 926, 936, 949, 987, 1020, 1040, 1111, 1121]}, "dispersion_cm-1": {"(ζ, 0, 0)": {"ζ = 0": [0, 0, 0, 79, 94, 94, 100, 121, 140, 167, 176, 187, 204, 232, 247, 260, 274, 299, 306, 339, 367, 382, 409, 416, 486, 498, 536, 553, 560, 596, 600, 636, 638, 685, 929, 939, 961, 975, 998, 1037, 1112, 1133], "ζ = 1/2*": [49, 55, 85, 91, 107, 115, 120, 137, 155, 169, 187, 197, 199, 218, 252, 256, 274, 289, 305, 325, 358, 372, 411, 415, 488, 499, 539, 554, 560, 592, 602, 629, 645, 676, 927, 940, 950, 986, 1009, 1038, 1111, 1126], "ζ = 1": [60, 76, 85, 90, 109, 130, 135, 172, 177, 185, 196, 198, 223, 226, 246, 246, 253, 289, 293, 322, 345, 363, 410, 410, 491, 500, 542, 549, 567, 588, 612, 616, 650, 667, 926, 936, 949, 987, 1020, 1040, 1111, 1121]}, "(0, ζ, 0)": {"ζ = 0": [0, 0, 0, 80, 91, 98, 107, 118, 140, 157, 184, 186, 221, 232, 257, 258, 287, 299, 305, 339, 341, 369, 408, 410, 488, 497, 543, 550, 561, 595, 615, 623, 636, 674, 928, 939, 956, 962, 998, 1051, 1102, 1155], "ζ = 1/2*": [69, 82, 83, 96, 124, 124, 142, 147, 173, 175, 184, 200, 212, 212, 248, 250, 267, 295, 298, 326, 330, 353, 414, 416, 494, 499, 528, 551, 579, 591, 611, 615, 641, 666, 929, 936, 952, 968, 1022, 1034, 1125, 1133], "ζ = 1": [60, 76, 85, 90, 109, 130, 135, 172, 177, 185, 196, 198, 223, 226, 246, 246, 253, 289, 293, 322, 345, 363, 410, 410, 491, 500, 542, 549, 567, 588, 612, 616, 650, 667, 926, 936, 949, 987, 1020, 1040, 1111, 1121]}, "(0, 0, ζ)": {"ζ = 0": [0, 0, 0, 79, 92, 94, 101, 140, 141, 157, 176, 198, 204, 233, 247, 258, 274, 299, 307, 339, 345, 388, 409, 410, 486, 497, 536, 544, 560, 600, 617, 623, 636, 682, 938, 939, 961, 972, 998, 1003, 1133, 1133], "ζ = 1/4*": [25, 29, 37, 77, 81, 95, 107, 132, 142, 159, 176, 192, 203, 234, 247, 257, 277, 300, 307, 339, 346, 388, 409, 410, 486, 497, 536, 544, 560, 600, 618, 623, 635, 683, 939, 939, 961, 974, 998, 1003, 1132, 1135], "ζ = 1/2": [40, 47, 54, 65, 83, 87, 110, 128, 141, 162, 176, 185, 202, 236, 247, 256, 279, 302, 306, 339, 346, 388, 409, 410, 486, 497, 537, 543, 560, 600, 619, 622, 635, 684, 939, 939, 960, 975, 997, 1003, 1133, 1136]}}, "density_of_states": {"bin_width_cm-1": 100, "percent_of_modes": [11, 17, 16, 9, 8, 10, 10, 0, 0, 10, 5, 5]}, "mean_frequency_cm-1": 453, "mean_frequency_by_element_cm-1": {"Ba": 91, "Mn": 263, "P": 630, "O": 497}, "debye_temperature_of_the_mean_frequency_K": 870, "widest_gap_cm-1": 232, "branch_groups": [{"branches": 22, "range_cm-1": [0, 388], "kinetic_energy_percent": {"O": 53, "Mn": 23, "Ba": 14}}, {"branches": 2, "range_cm-1": [408, 422], "kinetic_energy_percent": {"O": 86}}, {"branches": 2, "range_cm-1": [486, 505], "kinetic_energy_percent": {"O": 92}}, {"branches": 3, "range_cm-1": [523, 580], "kinetic_energy_percent": {"O": 74, "P": 15, "Mn": 11}}, {"branches": 4, "range_cm-1": [588, 650], "kinetic_energy_percent": {"O": 78, "P": 17}}, {"branches": 1, "range_cm-1": [665, 692], "kinetic_energy_percent": {"O": 86, "Mn": 13}}, {"branches": 6, "range_cm-1": [924, 1051], "kinetic_energy_percent": {"O": 72, "P": 28}}, {"branches": 2, "range_cm-1": [1103, 1155], "kinetic_energy_percent": {"O": 59, "P": 41}}], "zero_point_energy_meV_per_atom": 84.3, "vibrational_free_energy_meV_per_atom": {"50 K": 84, "100 K": 82, "200 K": 73, "298 K": 58, "600 K": -22, "1000 K": -181}, "vibrational_entropy_J_per_K_mol_atoms": {"50 K": 1.5, "100 K": 5.1, "200 K": 12.2, "298 K": 18.2, "600 K": 32.0, "1000 K": 43.7}, "isochoric_heat_capacity_J_per_K_mol_atoms": {"50 K": 3.1, "100 K": 7.4, "200 K": 13.3, "298 K": 16.9, "600 K": 21.9, "1000 K": 23.7}, "isochoric_specific_heat_at_298_K_J_per_g_K": 0.524, "mean_on_site_force_constant_N_per_m": {"Ba": 81, "Mn": 303, "P": 978, "O": 320}, "rms_displacement_along_one_axis_at_298_K_Å": {"Ba": 0.095, "Mn": 0.084, "P": 0.078, "O": 0.102}, "rms_displacement_along_one_axis_at_0_K_Å": {"Ba": 0.039, "Mn": 0.042, "P": 0.041, "O": 0.059}, "rms_displacement_by_axis_at_298_K_Å": {"Ba": {"a": 0.092, "b": 0.099, "c": 0.094}, "Mn": {"a": 0.074, "b": 0.09, "c": 0.087}, "P": {"a": 0.073, "b": 0.078, "c": 0.083}, "O": {"a": 0.099, "b": 0.104, "c": 0.102}}}, "structure": {"cell": {"a": 8.942, "b": 4.941, "c": 8.478, "beta": 94.84}, "sites": [["Ba", "2a", 0, 0, 0], ["Mn", "4c", 0.1456, 0.4986, 0.6187], ["P", "4c", 0.1659, 0.4821, 0.2549], ["O", "2b", 0, 0.6779, 0.5], ["O", "4c", 0.0061, 0.4435, 0.7853], ["O", "4c", 0.2126, 0.3465, 0.4185], ["O", "4c", 0.2009, 0.787, 0.2568], ["O", "4c", 0.2527, 0.8309, 0.8671]], "relaxed_in": "r²SCAN+U (U = 1.7 eV on Mn)", "starting_structure": "a calculated one from the Materials Project"}, "ground_state": {"method": "r²SCAN+U", "program": "dft", "energy_above_hull_meV_per_atom": 30, "magnetic_order": "ferromagnetic", "kind_of_order_is_decided_in_this_method": false}, "notes_on_the_results": {"notes": ["For the interpolation, each force constant, apart from the dipoles' part, which is summed by Ewald's method, is shared among its pair's periodic images, with weights that fall as the seventh power of their distance, and the shares are then adjusted to meet Born and Huang's conditions of rotational invariance and zero stress. That leaves the modes at the superlattice's own wavevectors as they were calculated.", "The zone's boundary is listed only where a wave doubles the cell. The softest mode there has 38% of its kinetic energy on Mn, 35% on O and 17% on Ba.", "The forces are those of its calculated ferromagnetic order at 0 K.", "The dispersion's lines are in the reciprocal axes of the conventional cell, and run from Γ up to the wave that doubles the primitive cell. A point with * is interpolated, which is least sure for the lowest branches, and can make a real mode imaginary, or an imaginary one real. At ζ = 0 the longitudinal modes have their shift for that direction. On a superlattice under 10 Å across, a low mode with * can be off by half or more, as one was in our test of HfVGe.", "The remaining notes are on the crystal's structure and ground state.", "The magnetic order is undecided, since the lowest states are too close to rank with confidence."]}, "run_times": {"this_property": ["r²SCAN+U single point, 193 runs (spin-polarised): from 16 s (14 atoms, 128 k-points) to 1.8 min (28 atoms, 64 k-points) on 16 vCPUs, summing to 2.0 h.", "PBEsol+U single point, 4 runs (14 atoms, spin-polarised): from 11 s (30 k-points, light settings) to 15 s (48 k-points) on 4 vCPUs (AMD EPYC), summing to 52 s.", "PBEsol+U single point (14 atoms, 240 k-points, spin-polarised): 14 s on 16 vCPUs (AMD EPYC).", "PBEsol+U search for the lowest filling of the orbitals, 2 runs (14 atoms, 18 k-points, spin-polarised, light settings): 9 s each on 4 vCPUs (AMD EPYC).", "PBEsol+U relaxation (14 atoms, 48 k-points, spin-polarised, 7 steps): 16 s on 16 vCPUs (AMD EPYC).", "PBEsol+U single point with band energies, 3 runs (14 atoms, 240 k-points, spin-polarised): from 15 s (bands at 21 k-points) to 32 s (bands at 107 k-points) on 16 vCPUs (AMD EPYC), summing to 64 s.", "PBEsol+U DFPT permittivity and Born charges with their ground state (14 atoms, 120 k-points, 240-point k-mesh for the field's response in a reduced basis, 336-point k-mesh for the sum of the electric susceptibility, spin-polarised): 4.2 min on 16 vCPUs (AMD EPYC).", "phonopy, phonon spectrum and thermal properties from given force constants (14 atoms): 7 s on 4 vCPUs (AMD EPYC).", "phonopy, phonon spectrum and thermal properties from given force constants (14 atoms): 36 s on 1 vCPU (Intel Xeon).", "phonopy, phonon density of states from given force constants (14 atoms): 16 s on 1 vCPU (Intel Xeon).", "phonopy, phonon dispersion from given force constants (14 atoms): 1 s on 1 vCPU (Intel Xeon).", "Together these used 34 vCPU-hours."]}}